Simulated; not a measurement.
{"formula": "K2Ni(H2P2O7)2·2H2O", "space_group": "P-1", "property": "Bader charges", "method": {"name": "r²SCAN+U (U = 2.4 eV on Ni), with Bader's analysis of the density", "program": "our DFT code", "known_error": "In our tests on over 100 crystals, our DFT code's and VASP's mean charges of an element differed by 0.01 e in the median, and by about 0.3 e at most, in perchlorates, where our DFT code's match a calculation with all the electrons."}, "notes": ["Sites are numbered by element in the order of the structure's list, and are given only where an element's atoms differ by 0.05 e or more.", "A Bader charge is not an oxidation state: in a salt it's usually smaller, and in an alloy it also counts how the atoms share the space.", "Our own script averages the atoms' charges, and gives any maximum of the density on a bond between two like atoms of a non-metal or metalloid to those atoms.", "The remaining notes are on the crystal's structure and ground state.", "In our tests on oxides of divalent Mn or Ni, the gap in r²SCAN with a U was mostly too narrow, by up to 1.8 eV.", "r²SCAN+U can choose the wrong magnetic order, or give one to a crystal that really has none."], "caution": "The crystal's structure or ground state is in some doubt; see the notes after the results.", "values": {"mean_charges_e": {"K": 0.91, "Ni": 1.44, "H": 0.65, "P": 3.87, "O": -1.5}, "charges_of_unlike_sites_e": {"O1": -1.26, "O2": -1.61, "O3": -1.54, "O4": -1.54, "O5": -1.54, "O6": -1.53, "O7": -1.49, "O8": -1.49}, "mean_basin_volumes_Å3": {"K": 20.7, "Ni": 8.8, "H": 1.5, "P": 2.9, "O": 17.0}}, "structure": {"cell": {"a": 6.833, "b": 7.327, "c": 7.521, "alpha": 80.52, "beta": 72.33, "gamma": 83.08}, "sites": [["K", "2i", 0.3889, 0.7633, 0.201], ["Ni", "1a", 0, 0, 0], ["H", "2i", 0.114, 0.3113, 0.7875], ["H", "2i", 0.1276, 0.1712, 0.6461], ["H", "2i", 0.2509, 0.4536, 0.0328], ["H", "2i", 0.4449, 0.2249, 0.4276], ["P", "2i", 0.1761, 0.2231, 0.2553], ["P", "2i", 0.252, 0.6884, 0.7402], ["O", "2i", 0.0485, 0.2062, 0.7699], ["O", "2i", 0.0655, 0.7339, 0.6463], ["O", "2i", 0.2046, 0.1052, 0.1023], ["O", "2i", 0.244, 0.8278, 0.8682], ["O", "2i", 0.243, 0.4887, 0.8326], ["O", "2i", 0.2631, 0.1411, 0.4143], ["O", "2i", 0.266, 0.4158, 0.1661], ["O", "2i", 0.4374, 0.71, 0.5581]], "relaxed_in": "r²SCAN+U (U = 2.4 eV on Ni)", "starting_structure": "a measured one from the Crystallography Open Database"}, "ground_state": {"method": "r²SCAN+U", "program": "our DFT code", "energy_above_hull_meV_per_atom": 0, "magnetic_order": "ferromagnetic", "kind_of_order_is_decided_in_this_method": false}, "notes_on_the_results": {"notes": ["The basins leave out 2% of the cell, where the density is under 0.001 electrons per bohr³.", "The remaining notes are on the crystal's structure and ground state.", "The magnetic order is undecided, since the lowest states are too close to rank with confidence."]}, "run_times": {"this_property": ["Our DFT code, r²SCAN+U single point with Bader charges (31 atoms, 144 k-points, spin-polarised): 89 s on 16 vCPUs (AMD EPYC)."]}}